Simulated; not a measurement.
{"formula": "Ga3ZrCl7", "space_group": "Cm", "property": "effective masses", "method": {"name": "r²SCAN+rVV10 without spin–orbit coupling or phonons, as the bare bands' conductivity masses, averaged over each edge's carriers at 300 K", "program": "The DFT code and BoltzTraP2 26.3.1"}, "notes": ["A carrier's mass is the harmonic mean over directions.", "The distance to the next band is the least at one k-point, among the states within 0.1 eV of the edge.", "Coordinates of k are in the reciprocal axes of the conventional cell.", "The remaining notes are on the crystal's structure and ground state.", "The gap of a halide in r²SCAN+rVV10 is typically 25 to 35% too narrow, by our tests."], "caution": "Some of these results are doubtful; see the notes after them.", "values": {"electron_mass_mₑ": 3.9, "electron_masses_by_direction_mₑ": {"along b": 2.0, "along a": 5.0, "normal to the ab plane": 15}, "electron_density_of_states_mass_mₑ": 8.7, "effective_density_of_conduction_states_at_300_K_per_cm3": 6.5e+20, "conduction_bottom_at": "zone-boundary point k = (0.5, 0.5, −0.5)", "distance_to_the_next_conduction_band_eV": 0.01, "hole_mass_mₑ": 1.3, "hole_masses_by_direction_mₑ": {"along c": 0.59, "along b": 1.8, "normal to the bc plane": 8.6}, "hole_density_of_states_mass_mₑ": 2.7, "effective_density_of_valence_states_at_300_K_per_cm3": 1.1e+20, "valence_top_at": "zone-boundary point k = (0.5, 0.5, 0)", "distance_to_the_next_valence_band_eV": 0.34}, "structure": {"cell": {"a": 9.744, "b": 9.771, "c": 6.755, "beta": 113.14}, "sites": [["Ga", "2a", 0, 0, 0], ["Ga", "4b", 0.0464, 0.2392, 0.4584], ["Zr", "2a", 0.5544, 0, 0.953], ["Cl", "2a", 0.0563, 0, 0.6829], ["Cl", "2a", 0.4114, 0, 0.1775], ["Cl", "2a", 0.6989, 0, 0.7112], ["Cl", "4b", 0.2232, 0.3189, 0.1636], ["Cl", "4b", 0.3929, 0.1806, 0.7147]], "relaxed_in": "r²SCAN+rVV10", "starting_structure": "a calculated one from the Alexandria database"}, "ground_state": {"method": "r²SCAN+rVV10", "program": "dft", "energy_above_hull_meV_per_atom": 86, "magnetic_order": "none"}, "notes_on_the_results": {"notes": ["The remaining notes are on the crystal's structure and ground state.", "The crystal's relaxation moved far from the starting structure.", "The crystal's strongest bonds, judged by their lengths, formed chains before its relaxation, and now form a three-dimensional network."], "on_the_method": {"known_error": "We have no test on bands as narrow as its electrons', whose masses depend strongly on the functional, and whose real carriers often hop as small polarons, while in our tests the holes' masses of nine semiconductors were 13% off HSE06's."}}, "run_times": {"this_property": ["r²SCAN+rVV10 single point with band energies, 5 runs (11 atoms, 36 k-points): from 17 s (bands at 54 k-points) to 40 s (bands at 320 k-points) on 16 vCPUs (Intel Xeon), summing to 2.5 min.", "r²SCAN+rVV10 single point with band energies (11 atoms, 36 k-points, bands at 1 k-point): 16 s on 4 vCPUs (Intel Xeon).", "BoltzTraP2, band interpolation and Boltzmann transport (11 atoms, 5 bands, 568 irreducible k-points): 4 s on 4 vCPUs (AMD EPYC).", "Together these used 41 vCPU-minutes."]}}